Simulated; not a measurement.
{"property": "XPS core-level shifts at a defect", "host": "silicon", "formula": "Si", "space_group": "Fd-3m", "defect": "an interstitial Ca", "symbol": "Ca_i(+2)", "charge": 2, "series": ["Core-level shifts of the host's atoms around an interstitial guest in silicon"], "method": "Every value is calculated by DFT, and not measured, in the plane-wave PAW program VASP 6.6.1. The cell has 216 sites, on a lattice from r²SCAN in our DFT code, with one mean-value k-point, a cutoff of 320 eV and the PAW files Ca_sv and Si_GW. The start is the lowest state of this charge in an earlier search of many sites, shapes and spins, in r²SCAN and HSE06. Its relaxation is in the meta-GGA r²SCAN, as a closed shell. That state's bonds, charges and core levels are used to choose at most three atoms, within 5.5 Å of the defect. On that structure, r²SCAN, the screened hybrid HSE06 and the GGA PBEsol give each one's binding energy as the difference of two total energies (ΔSCF), without and with a whole core hole. Its electron leaves the cell, the valence electrons relax, and the atoms and the other core electrons are held. The hole has no spin, and there is no spin–orbit coupling. Such an energy holds a constant of the PAW file, so only its shift is given, from a reference in the same supercell. Our own code aligns each cell with the perfect one by its far atoms' core levels, and takes out the potential of a charged defect's images, as Kumagai and Oba's point charges (Phys. Rev. B 89, 195205) in the crystal's calculated static permittivity. The warm-ups start from neutral atoms' density, which in a charged cell draws a harmless warning from VASP's mixer (BRMIX).", "definitions": "A positive shift is to a higher binding energy. It's that between two peaks of one sample, with one Fermi level, in the limit of few defects. A defect that moves the Fermi level also moves all the peaks together, which isn't counted. A charged defect's own potential is counted, with no screening by free carriers or by a nearby defect of the other sign. The initial-state part is from the Kohn–Sham core level in the ground state, and the screening part is the rest, which is negative where the electrons screen the hole better than at the reference. The final state is the one that an SCF with a closed shell reached, and there are no satellites, widths or intensities. Few atoms lie beside a dilute defect, so a shift doesn't show that its peak could be seen. A small v is a vacancy.", "lab_check": "This method missed its lab check, whose mark was a mean miss of 25%. On 36 shifts of a host's atom with one or two known bonds changed, r²SCAN's mean miss was 0.63 eV, or 56% of the measured shifts' mean size (59% in HSE06 and 52% in PBEsol). Of the 34 that were measured at 0.3 eV or more, it gave 33 the right sign and 1 almost no shift, but it gave the smaller shift of Si–H in silicon the wrong sign. All are lines of O, C, Si, Ge or As, so no metal's line was checked, and none was measured at a lone defect in a bulk crystal. They are of the same bond at a surface, at an interface or in a film, where its strain, screening and charge differ. Our shift was too large in 13 of the 14 where our defect was charged (mostly O–H), and too small in 15 of the 22 where it was neutral. On 6 shifts between two forms of a guest, mostly in heavily doped or implanted samples, r²SCAN's mean miss was 2.55 eV (89%), with every sign right. Most of that miss is from two shifts in SiO₂ between forms of opposite charge, which it made about 2.5 times too large.", "known_error": "In our tests in r²SCAN, a cell about twice as large moved 35 shifts at 16 charged defects by a mean 0.02 eV (1.5% of their mean size) and at most 0.08, and 12 shifts at 6 neutral ones by a mean 0.04 eV (6%) and at most 0.15, at a deep defect in silicon. A cutoff of 600 eV with harder PAW files for the light elements moved 20 shifts by a mean 0.01 eV (0.7%). Like atoms' core levels in the perfect cells differ by up to 0.04 eV, and mostly by under 0.01, so a shift of under 0.1 eV means little. Searching 47 defects again, with three times the random moves, found a state that was over 0.1 eV lower at 5 of their 154 stable charges (3%), all in oxides.", "notes": ["Ca's own line isn't given, as this defect is the reference for Ca's other forms in this crystal.", "With one k-point, atoms that should be alike beside a deep defect in silicon can differ in their places and shifts, and the most shifted of them is the one given. ", "In our tests on a few gas molecules, the frozen core of this PAW file for Si made Si 2p shifts about 10% larger than all-electron ΔSCF's in PySCF with bonds to F or Cl, and about 20% with bonds to O."], "lines": [{"line": "Si 2p", "atom": "Si5", "which": "the Si whose bonds the defect changes most, or one of several such, which is on or near a site of its own, 2.6 Å from the nearest part of the defect", "neighbours_in_r²SCAN": "4 Si at 2.31 to 2.50 Å and 1 Ca at 2.58 Å", "against": "the line of Si in the perfect crystal", "shift_eV": {"r²SCAN": 0.97, "HSE06": 1.01, "PBEsol": 0.92}, "agreement_between_methods": "The three methods agree on the sign. They span 0.09 eV, or 9% of their mean size.", "parts_in_r²SCAN_eV": {"initial_state": 1.08, "screening": -0.11}, "alignment_and_images_included_in_r²SCAN_eV": 0.46, "reference_sites_in_r²SCAN": [{"neighbours": "4 Si at 2.36 Å"}]}], "structure_in_r²SCAN": {"shape": "One Ca lies between the sites, with 10 Si at 2.58 to 2.83 Å.", "largest_force_eV_per_Å": 0.03, "triplet_above_the_closed_shell_at_this_structure_and_k_point_eV": 0.99, "nearest_and_most_shifted_atoms": {"columns": "atom, x, y and z (Å from the defect's middle), and initial-state shift (eV; Si 2p) from its own site in the perfect crystal, or for one of the defect's own atoms from its reference", "rows": ["Ca1 0.000 0.000 0.000 –", "Si2 1.487 -1.488 1.488 +1.08", "Si3 -1.488 -1.488 -1.487 +1.08", "Si4 -1.488 1.487 1.489 +1.08", "Si5 1.490 1.490 -1.490 +1.08", "Si6 0.001 0.001 -2.829 +0.86", "Si7 0.001 2.829 0.000 +0.86", "Si8 2.829 0.001 0.000 +0.86", "Si9 -2.830 -0.002 0.002 +0.87", "Si10 -0.002 -2.830 0.002 +0.87", "Si11 -0.001 -0.002 2.831 +0.87", "Si12 -4.120 1.382 -1.381 +0.51", "Si13 -1.383 4.120 -1.382 +0.51", "Si14 -1.383 1.383 -4.119 +0.51", "Si15 1.382 -4.120 -1.381 +0.51", "Si16 1.383 -1.383 -4.119 +0.51"]}, "primitive_cell_Å": ["0.0000 2.7221 -2.7221", "-2.7221 -2.7221 0.0000", "0.0000 2.7221 2.7221"], "supercell_matrix": [[-3, -6, -3], [-3, 0, 3], [-3, 0, -3]], "nearest_image_Å": 16.3}, "run_times": ["r²SCAN relaxation in VASP, with core levels and a triplet's single point (217 atoms): 533 s on 16 vCPUs (AMD EPYC).", "r²SCAN relaxation of the perfect cell in VASP, with core levels and Bader charges (216 atoms): 466 s on 16 vCPUs (AMD EPYC).", "r²SCAN single point in VASP, and its Bader charges in critic2 (216 atoms): 447 s on 16 vCPUs (Intel Xeon).", "r²SCAN single points without a core hole and with each, in VASP, from a semilocal warm-up, 2 runs (216 to 217 atoms): 488 to 889 s each on 16 vCPUs (AMD EPYC, Intel Xeon).", "HSE06 single point without a core hole, in VASP, from a semilocal warm-up, 2 runs (216 to 217 atoms): 1,251 to 1,484 s each on 16 vCPUs (AMD EPYC).", "HSE06 single point with a core hole, in VASP, from a semilocal warm-up, 2 runs (216 to 217 atoms): 870 to 1,300 s each on 16 vCPUs (AMD EPYC).", "PBEsol single points without a core hole and with each, in VASP, from a semilocal warm-up, 2 runs (216 to 217 atoms): 297 to 354 s each on 16 vCPUs (AMD EPYC).", "PBEsol single point without a core hole, in VASP, from a semilocal warm-up (216 atoms): 156 s on 16 vCPUs (AMD EPYC)."]}